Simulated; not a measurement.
{"formula": "ScHfWO6", "space_group": "P4_2nm", "property": "dielectric response", "method": {"name": "r²SCAN+U (U = 3 eV on W) finite displacements for the vibrations and the Born charges, by forces and Berry phases, and HSE06 perturbation theory for the electronic permittivity, at 0 K, in its magnetic order and averaged over that order's domains", "program": "dft", "known_error": "In our tests of this method on magnetic insulators in which HSE06 gave a value, most of them with a U, the electronic permittivity was typically 5% from the measured one (12 crystals, whose mean errors reached 10%), and the static one typically 7% (15, many measured at room temperature, whose mean errors reached 21%), but no tested crystal had a moment on a 4d or 5d metal."}, "notes": ["Perturbation theory here doesn't take r²SCAN with spin, so the electronic permittivity is HSE06's, on the same structure.", "The indices and the reflectance, at normal incidence, hold well below the gap and above the vibrations, and the polarisability is by Clausius and Mossotti's relation. A single permittivity is a mean over directions, and the single index and the reflectance follow from the mean electronic permittivity. The principal indices are listed lowest first, and the birefringence is their spread.", "Tensors have x along a and y in the plane of a and b, and a Born tensor is that of the atom at its site's listed position, with a row for each direction of the field. An element's sites are numbered in the structure's order.", "The listed frequencies are harmonic, at Γ and transverse, with each degenerate set given once. Stability away from Γ wasn't calculated.", "The static permittivity is for a cell that keeps its shape, so it leaves out any part from a piezoelectric strain.", "The values leave out spin–orbit coupling.", "The remaining notes are on the crystal's structure and ground state.", "The gap in r²SCAN+U may be too narrow, but a U on Mo or W can also open a gap in a crystal that is really a metal.", "The magnetic orders were compared without spin–orbit coupling, which is strong on W, and can change which is lowest.", "r²SCAN+U can choose the wrong magnetic order, or give one to a crystal that really has none.", "A U can give moments to a compound with one d electron that really has none, as it does the metal SrVO₃, and VO₂, whose ions really pair."], "structure": {"cell": {"a": 4.743, "c": 9.585}, "sites": [["Sc", "2a", 0, 0, 0], ["Hf", "2a", 0, 0, 0.3393], ["W", "2a", 0, 0, 0.67], ["O", "4c", 0.1912, 0.1912, 0.5079], ["O", "4c", 0.1934, 0.1934, 0.8303], ["O", "4c", 0.2123, 0.2123, 0.1732]], "relaxed_in": "r²SCAN+U (U = 3 eV on W)", "starting_structure": "a calculated one from the Alexandria database"}, "values": {"static_permittivity": 34.6, "electronic_permittivity": 4.64, "ionic_permittivity": 29.9, "refractive_index": 2.16, "principal_refractive_indices": [2.129, 2.129, 2.206], "birefringence": 0.076, "reflectance_below_the_gap": 0.134, "electronic_polarisability_Å3_per_formula_unit": 14.1, "static_permittivity_tensor": [[38.6, 0, 0], [0, 38.6, 0], [0, 0, 26.4]], "electronic_permittivity_tensor": [[4.53, 0, 0], [0, 4.53, 0], [0, 0, 4.87]], "born_charges_e": [{"site": "Sc", "mean": 4.4, "tensor": [[4.32, -0.47, 0], [-0.47, 4.32, 0], [0, 0, 4.56]]}, {"site": "Hf", "mean": 5.85, "tensor": [[5.7, -0.57, 0], [-0.57, 5.7, 0], [0, 0, 6.15]]}, {"site": "W", "mean": 6.62, "tensor": [[6.49, -1.43, 0], [-1.43, 6.49, 0], [0, 0, 6.88]]}, {"site": "O1", "mean": -2.73, "tensor": [[-2.41, -1.09, 0.25], [-1.09, -2.41, 0.25], [0.39, 0.39, -3.36]]}, {"site": "O2", "mean": -2.77, "tensor": [[-2.7, -1.34, -0.44], [-1.34, -2.7, -0.44], [-0.54, -0.54, -2.91]]}, {"site": "O3", "mean": -2.93, "tensor": [[-3.13, -1.87, 0.26], [-1.87, -3.13, 0.26], [0.22, 0.22, -2.52]]}], "infrared_active_frequencies_cm-1": [72, 115, 153, 208, 216, 248, 258, 294, 305, 308, 310, 405, 419, 453, 493, 499, 521, 533, 574, 621, 696, 798], "permittivity_that_each_adds": [2.6, 1.01, 9.22, 1.12, 3.93, 1.02, 0.78, 0.49, 5.34, 0.48, 0.61, 0.01, 0.23, 0.2, 0.11, 2.42, 0.14, 0.15, 0.06, 0.0, 0.0, 0.0], "other_optical_frequencies_cm-1": [106, 131, 198, 207, 215, 298, 323, 358, 396, 438, 553, 599, 671, 695, 828], "highest_polar_longitudinal_frequency_cm-1": 801}, "ground_state": {"method": "r²SCAN+U", "program": "dft", "energy_above_hull_meV_per_atom": 33, "magnetic_order": "antiferromagnetic"}, "notes_on_the_results": {"notes": ["Of the 29.9 that the ions add to the mean permittivity, 9.22 comes from the vibration at 153 cm⁻¹ (kinetic energy 42% O, 39% Hf and 16% W), 5.34 from that at 305 cm⁻¹ (58% O and 36% Sc) and 3.93 from that at 216 cm⁻¹ (38% O, 26% W, 20% Hf and 17% Sc). The lowest vibration that adds 0.1 or more is at 72 cm⁻¹ (70% Hf and 26% W), and adds 2.60. The polar vibrations' mean frequency, weighted by what each adds and taken over inverse squares, is 158 cm⁻¹.", "The lowest optical vibration's kinetic energy is 70% Hf and 26% W, and the highest one's 100% O.", "For comparison, the crystal was relaxed again and calculated wholly in PBEsol, with a U of 6.2 eV on W. Its volume there is 0.5% smaller. Its gap on the k-mesh is then 2.54 eV. That gives a mean electronic permittivity of 5.23 and a static one of 35.0, with the lowest vibration at 71 cm⁻¹. That relaxation, and any run in PBEsol with phonons or Berry phases, count in this record's times, but not in its values."]}, "run_times": {"this_property": ["r²SCAN+U finite-difference Γ-point phonons with their ground state (36 atoms, 32 k-points, spin-polarised): 96 min on 16 vCPUs (Intel Xeon).", "r²SCAN+U single point with Berry-phase polarisation, 55 runs (36 atoms, 54 k-points, spin-polarised): 48 s to 2.8 min each on 16 vCPUs, summing to 1.7 h.", "HSE06 single point (36 atoms, 12 k-points, spin-polarised): 13 min on 16 vCPUs (Intel Xeon).", "HSE06 DFPT permittivity and Born charges with their ground state (36 atoms, 12 k-points, spin-polarised): 51 min on 32 vCPUs (Intel Xeon).", "PBEsol+U single point, 2 runs (36 atoms, 24 k-points, spin-polarised): 51 to 62 s each on 4 vCPUs (Intel Xeon).", "PBEsol+U single point (36 atoms, 90 k-points, spin-polarised): 67 s on 16 vCPUs (Intel Xeon).", "PBEsol+U search for the lowest filling of the orbitals (36 atoms, 12 k-points, spin-polarised, light settings): 49 s on 16 vCPUs (AMD EPYC).", "PBEsol+U relaxation (36 atoms, 24 k-points, spin-polarised, 6 steps): 25 s on 16 vCPUs (Intel Xeon).", "PBEsol+U single point with band energies, 3 runs (36 atoms, 90 k-points, spin-polarised): from 72 s (bands at 76 k-points) to 2.5 min (bands at 49 k-points) on 16 vCPUs, summing to 5.1 min.", "PBEsol+U DFPT Γ-point phonons, permittivity and Born charges with their ground state (36 atoms, 32 k-points, further k-points of its own for the field's response, spin-polarised): 5.7 min on 16 vCPUs (Intel Xeon).", "Together these used 88 vCPU-hours."]}}